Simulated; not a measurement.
{"formula": "La2Rh3Sn5", "space_group": "Ibam", "property": "altermagnetism and spin splitting", "method": {"name": "r²SCAN", "program": "dft", "known_error": "Its classing of a given order agreed with a second analysis for all 137 antiferromagnets in our tests, so it is as sure as the calculated order and structure."}, "notes": ["The values leave out spin–orbit coupling."], "caution": "The crystal's structure or ground state is in some doubt; see the notes after the results.", "structure": {"cell": {"a": 10.927, "b": 12.909, "c": 6.456}, "sites": [["La", "8j", 0.2295, 0.3579, 0], ["Rh", "4a", 0, 0, 0.25], ["Rh", "8j", 0.1075, 0.6399, 0], ["Sn", "4b", 0.5, 0, 0.25], ["Sn", "8g", 0, 0.225, 0.25], ["Sn", "8j", 0.1642, 0.0891, 0]], "relaxed_in": "r²SCAN", "starting_structure": "a measured one from the Crystallography Open Database"}, "values": {"is_altermagnet": false, "largest_spin_moment_within_a_sphere_μB": 0.24}, "ground_state": {"method": "r²SCAN", "program": "dft", "energy_above_hull_meV_per_atom": 0, "magnetic_order": "antiferromagnetic", "kind_of_order_is_decided_in_this_method": false}, "notes_on_the_results": {"notes": ["In the calculated order, spins are parallel out to 6.46 Å, and opposed in half of the Rh1–Rh1 pairs at 8.46 Å and in half at 9.05 Å. An element's sites are numbered as they come in the structure. The real crystal's pattern can be another.", "It isn't an altermagnet, since a translation takes one spin's atoms to the other's, which makes the two spins' bands the same at every k-point. None of the orders that were searched is one.", "The remaining notes are on the crystal's structure and ground state.", "Learned potentials relaxed some other structures of this formula and put them higher, and DFT didn't calculate them, so one may still be lower.", "The magnetic order is undecided, since the lowest states are too close to rank with confidence. DFT often gives a metal weak moments that the real one lacks, so this one's may not be real."]}}